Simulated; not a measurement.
{"subject": "Diffusion of one Hf adatom on Ru(0001)", "series": ["Adatoms on Ru(0001), in which the adatom changes", "Hf adatoms on metals' close-packed faces, in which the substrate's metal changes"], "substrate": "The cell has Ru₆₄ and one adatom, in 10.79 × 10.79 Å at 60°, and is 21.9 Å high. It was cut from the hcp crystal (a = 2.697 Å in r²SCAN+rVV10, and r²SCAN+rVV10's c/a of 1.577), with close-packed rows along x, and its lowest 32 atoms are held. The clean slab was relaxed in each semilocal method, also from one random shake, which found nothing lower by over 0.02 eV. No other reconstruction was tried, whatever the real face does.", "method": {"r²SCAN+rVV10": "Plane-wave PAW in the DFT code, with a cutoff of 450 eV (the middle of a smooth one), 3 × 3 k-points centred on Γ, Gaussian smearing of 0.15 eV extrapolated to zero, and a dipole correction. Sites and saddles were run without spin, unless a test of each found a lower magnetic state. Each site and saddle is converged to 0.03 eV/Å on DFT's own forces, and each saddle's DFT curvature along its path is negative or nearly zero, unless a doubt says otherwise. Forces had an SCF tolerance of 1e-6 eV an atom, which is looser than the default. Each energy had the default, and the program's search for lower electronic states.", "PBEsol": "Converged in the same way at its own lattice constant (-0.2%), with a cutoff of 420 eV. Its points began at r²SCAN+rVV10's, and it had no search of its own for other sites or paths.", "RPBE": "Converged in the same way at its own lattice constant (+1.4%), with a cutoff of 420 eV. Its points began at r²SCAN+rVV10's, and it had no search of its own for other sites or paths.", "search": "The learned potential PET-MAD-S v1.6.0 and then PET-OMAD-S v1.0.0, corrected to this case's 11 r²SCAN+rVV10 points, proposed the structures. From 6 unlike places it found 2 sites and traced 2 paths between sites, and 1 exchange with one surface atom, of which DFT followed the lowest if it came within about 0.6 eV of the hops. Every energy here is DFT's, but which sites a saddle joins, and the stability of each point in other directions, rest on that corrected potential. An exchange that DFT didn't follow can still end far below the adatom's lowest site.", "left_out": "The energies have no zero-point or thermal part, and no spin–orbit coupling. The cell is neutral, and the surface has no defects but those named."}, "known_errors": ["Against 87 measured barriers on flat faces, mostly of metals, r²SCAN+rVV10's median error is 26% (0.08 eV), more often too high than too low, which misses our mark of 20%. Between cases that share an adatom or a substrate and differ by over 0.1 eV, it has the right order in 169 of 186 pairs, with a mean error of 47% of the mean difference. The measurements have errors too, and those of different laboratories sometimes differ severalfold. On the 67 that all three have, the median errors are 25% in r²SCAN+rVV10, 26% in PBEsol and 19% in RPBE.", "Against 26 measured adsorption energies of metal atoms, nearly all on metals, r²SCAN+rVV10's median error is 26% (0.53 eV; always guessing the measured median gives 15%), and it binds too strongly in 21. That misses our mark of 10%.", "A harder search from other starts, begun on another potential, was made for 24 random cases of this sort. It changed none of 31 barriers by over 0.03 eV, and 2 more had a value in only one of the searches. Rearranged structures are only met by chance, and it met one over 0.1 eV below the usual search's lowest in 1 of those cases. In one its lowest site was 1.6 eV (20%) higher.", "In 15 random cases on flat metals, two more layers with a finer k-mesh and more vacuum changed barriers by a mean of 0.01 eV (2% of their mean size) and at most 0.03 eV, and adsorption energies by a mean of 0.04 eV (1% or less of their mean size) and at most 0.14 eV. In 1 case the larger cell gave no barrier. In one more the two cells' lowest sites were unlike structures, 2.8 eV apart.", "In 11 random cases on flat metals, a wider cell changed barriers by a mean of 0.01 eV (3% of their mean size) and at most 0.07 eV, and adsorption energies by a mean of 0.04 eV (1% of their mean size) and at most 0.11 eV. In one more the two cells' lowest sites were unlike structures, 1.1 eV apart."], "meanings": "An adsorption energy is from the clean slab and the free atom, and is negative where the atom binds. A barrier for hopping is the highest saddle on the lowest route that was found from the adatom's lowest site to a copy of it, less that site's energy. A structure counts as rearranged, and not as a site, if an atom of the slab has left its place, or if the adatom lies over 2 Å below where it would touch the slab from above (by covalent radii).", "doubts": ["Some of these results are doubtful; see the notes after them."], "energies_eV": {"barrier for hopping, in the easiest direction": {"r²SCAN+rVV10": 0.402, "PBEsol": 0.386, "RPBE": 0.363}, "adsorption energy": {"r²SCAN+rVV10": -7.511, "PBEsol": -7.851, "RPBE": -6.571}}, "agreement_between_methods": ["The barrier for hopping spans 0.039 eV among these 3 methods, or 10% of their mean size.", "The adsorption energy spans 1.280 eV among these 3 methods, or 18% of their mean size.", "They agree on the sign of each energy that more than one of them gives."], "rates_per_second": {"about": "At 25, 100, 250 and 400 °C, for crossing one copy of that saddle from the site that its barrier counts from, by transition-state theory with no tunnelling or recrossing. Every method takes r²SCAN+rVV10's prefactors, which treat the adatom alone, on a held slab, as a quantum harmonic oscillator. The prefactors haven't been checked against measurements, and an error of 0.1 eV in a barrier changes a rate 49-fold at 25 °C and 5.6-fold at 400 °C.", "hopping, in the easiest direction": {"prefactor": "1.8e12, 1.8e12, 1.8e12, 1.8e12 (from vibrations of 2.1, 2.1 and 5.1 THz at the site, and 2.5 and 5.1 THz across the saddle)", "r²SCAN+rVV10": "2.9e5, 6.7e6, 2.4e8, 1.8e9", "PBEsol": "5.4e5, 1.1e7, 3.5e8, 2.3e9", "RPBE": "1.3e6, 2.3e7, 5.7e8, 3.5e9", "fastest_over_slowest": "4.6, 3.4, 2.4, 2"}}, "routes_in_r²SCAN+rVV10": {"barrier for hopping, in the easiest direction": "Routes of this height span the whole plane. On the corrected potential one of them has 2 moves, of 1.6 and 1.6 Å, and advances by (-2.7, 0.0) Å."}, "sites_and_saddles_in_r²SCAN+rVV10": {"lowest site": {"place": "an hcp hollow (above an atom of the second layer)", "nearest_neighbours_A": "3 Ru at 2.48", "height_over_the_clean_slab's_outermost_atom_A": 1.9, "most_displaced_atom_of_the_slab": "Ru, by 0.12 Å", "adatom's_Bader_charge_e": 1.17, "adatom's_Hirshfeld_moment_muB": 0.0, "change_in_the_work_function_eV": -0.99, "atoms_around_the_adatom_A": "Hf 0.00 0.00 0.00; Ru 0.00 1.66 -1.85; Ru -1.44 -0.83 -1.85; Ru 1.44 -0.83 -1.85; Ru -2.70 1.56 -1.88; Ru 2.70 1.56 -1.88; Ru 0.00 -3.12 -1.88; Ru 0.00 0.00 -3.97"}, "saddle of the hop": {"energy_over_the_lowest_site_eV": 0.402, "place": "0.3 Å from a bridge", "nearest_neighbours_A": "2 Ru at 2.40, 1 Ru at 2.79", "height_over_the_clean_slab's_outermost_atom_A": 1.92, "most_displaced_atom_of_the_slab": "Ru, by 0.12 Å", "adatom's_Bader_charge_e": 1.16, "adatom's_Hirshfeld_moment_muB": 0.0, "change_in_the_work_function_eV": -0.99, "adatom's_rough_share_of_the_motion_along_the_path": 0.95, "atoms_around_the_adatom_A": "Hf 0.00 0.00 0.00; Ru 0.95 1.15 -1.89; Ru -0.52 -1.40 -1.88; Ru -1.83 1.05 -1.83; Ru 2.25 -1.30 -1.86; Ru -0.46 3.38 -1.91; Ru -3.16 -1.29 -1.91; Ru 0.89 -0.52 -3.98"}, "other site 1": {"energy_over_the_lowest_site_eV": 0.347, "place": "an fcc hollow (above no atom of the second layer)", "nearest_neighbours_A": "1 Ru at 2.48, 2 Ru at 2.49", "height_over_the_clean_slab's_outermost_atom_A": 1.93, "most_displaced_atom_of_the_slab": "Ru, by 0.10 Å", "adatom's_Bader_charge_e": 1.18, "adatom's_Hirshfeld_moment_muB": 0.0, "change_in_the_work_function_eV": -1.0, "atoms_around_the_adatom_A": "Hf 0.00 0.00 0.00; Ru 0.00 -1.64 -1.87; Ru 1.42 0.82 -1.87; Ru -1.42 0.82 -1.87; Ru 2.70 -1.56 -1.90; Ru -2.70 -1.56 -1.90; Ru 0.00 3.12 -1.90"}}, "clean_surface": {"work_function_eV": {"r²SCAN+rVV10": 5.15, "PBEsol": 5.18, "RPBE": 4.85}, "top_layer's_d_band_centre_from_the_Fermi_level_eV": {"r²SCAN+rVV10": {"Ru": -1.57}}}, "free_atom": {"moment_muB": {"r²SCAN+rVV10": 2.0, "PBEsol": 2.0, "RPBE": 2.0}}, "notes_on_the_results": {"doubts": ["For the saddle of the hop, the program warned in r²SCAN+rVV10 that it couldn't rule out a lower magnetic state."]}, "run_times": ["r²SCAN+rVV10 relaxation of a bulk metal in the DFT code (2 atoms): 12 s on 8 vCPUs (AMD EPYC).", "r²SCAN+rVV10 relaxation of a clean slab (64 atoms): 898 s on 16 vCPUs (AMD EPYC).", "search for sites and paths on the learned potential PET-MAD-S v1.6.0 (65 atoms): 164 s on 8 vCPUs (Intel Xeon).", "r²SCAN+rVV10 single points that steer the search in the DFT code, 2 runs (65 atoms): 433 to 468 s each on 16 vCPUs (Intel Xeon, Intel Xeon 6975P-C).", "search for sites and paths on the learned potential PET-OMAD-S v1.0.0, corrected to the DFT points so far, 3 runs (65 atoms): 97 to 130 s each on 8 vCPUs (AMD EPYC).", "r²SCAN+rVV10 points that settle a minimum, and its search for lower states, in the DFT code, 2 runs (65 atoms): 1,354 to 1,657 s each on 16 vCPUs (Intel Xeon).", "r²SCAN+rVV10 points that settle a saddle, and its search for lower states, in the DFT code (65 atoms): 5,017 s on 16 vCPUs (Intel Xeon).", "r²SCAN+rVV10 single point of a clean slab, with the search for lower states, in the DFT code (64 atoms): 752 s on 16 vCPUs (AMD EPYC).", "r²SCAN+rVV10 states of a free atom in the DFT code (1 atoms): 61 s on 8 vCPUs (AMD EPYC).", "r²SCAN+rVV10 single points for the adatom's vibrations in the DFT code, 2 runs (65 atoms): 230 to 360 s each on 16 vCPUs (AMD EPYC, Intel Xeon).", "PBEsol relaxation of a bulk metal in the DFT code (2 atoms): 8 s on 8 vCPUs (AMD EPYC).", "PBEsol relaxation of a clean slab, 2 runs (64 atoms): 13 to 207 s each on 16 vCPUs (AMD EPYC).", "PBEsol single point of a clean slab, with the search for lower states, in the DFT code (64 atoms): 151 s on 16 vCPUs (AMD EPYC).", "PBEsol states of a free atom in the DFT code (1 atoms): 22 s on 8 vCPUs (AMD EPYC).", "PBEsol points that settle a minimum, and its search for lower states, in the DFT code (65 atoms): 240 s on 16 vCPUs (AMD EPYC).", "PBEsol points that settle a saddle, and its search for lower states, in the DFT code (65 atoms): 325 s on 16 vCPUs (Intel Xeon).", "RPBE relaxation of a bulk metal in the DFT code (2 atoms): 8 s on 8 vCPUs (AMD EPYC).", "RPBE relaxation of a clean slab, 2 runs (64 atoms): 14 to 187 s each on 16 vCPUs (AMD EPYC).", "RPBE single point of a clean slab, with the search for lower states, in the DFT code (64 atoms): 196 s on 16 vCPUs (AMD EPYC).", "RPBE states of a free atom in the DFT code (1 atoms): 27 s on 8 vCPUs (AMD EPYC).", "RPBE points that settle a minimum, and its search for lower states, in the DFT code (65 atoms): 337 s on 16 vCPUs (AMD EPYC).", "RPBE points that settle a saddle, and its search for lower states, in the DFT code (65 atoms): 532 s on 16 vCPUs (Intel Xeon)."]}